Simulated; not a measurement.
{"formula": "Sr3LaMnCrO8", "space_group": "Amm2", "property": "magnetic ground state among collinear orders", "method": {"name": "r²SCAN+U (U = 1.7 eV on Mn and 1 eV on Cr)", "program": "dft", "known_error": "On oxides and halides with a U in our tests, it told rightly whether a magnet has a net moment or is an antiferromagnet in 158 of 184, missed measured ordered moments by 0.3 μB on average, and gave an order to 10 of 11 that really have none. Its competing phases and elements may have used one too. Put on one zero, their energies agreed within 0.13 meV per atom in nine of ten, but about one magnetic run in fifty ended in another state."}, "notes": ["The moments are spins alone, and a site's is that within a sphere whose radius is about 0.4 of its atom's shortest bond.", "In our tests on oxides, the gap in r²SCAN with a U missed measured ones by 0.5 eV on average, and was about as often too wide as too narrow."], "caution": "Some of these results are doubtful; see the notes after them.", "values": {"magnetic_order": "ferrimagnetic", "kind_of_order_is_decided_in_this_method": true, "net_moment_μB_per_formula_unit": 0.0, "site_moments_μB": {"Mn": 2.51, "Cr": -2.34}, "list_of_orders": [{"order": "spins opposed in all of the Cr–Mn pairs at 3.84 Å, none at 6.79 Å and all of the Mn–Mn pairs at 6.79 Å", "energy_meV_per_magnetic_atom": -84}, {"order": "the ground state's order (spins opposed in all of the Cr–Mn pairs at 3.84 Å, all at 6.79 Å and none of the Mn–Mn pairs at 6.79 Å)", "energy_meV_per_magnetic_atom": -84}, {"order": "spins opposed in half of the Cr–Mn pairs at 3.84 Å, half at 6.79 Å and none of the Mn–Mn pairs at 6.79 Å", "energy_meV_per_magnetic_atom": -46}, {"order": "parallel spins", "energy_meV_per_magnetic_atom": 0}]}, "structure": {"cell": {"a": 5.405, "b": 5.415, "c": 12.484}, "sites": [["Sr", "2a", 0, 0, 0], ["Sr", "2a", 0, 0, 0.2856], ["Sr", "2b", 0.5, 0, 0.4975], ["La", "2b", 0.5, 0, 0.7831], ["Mn", "2a", 0, 0, 0.6396], ["Cr", "2b", 0.5, 0, 0.1398], ["O", "2a", 0, 0, 0.4859], ["O", "2a", 0, 0, 0.8005], ["O", "2b", 0.5, 0, 0.3014], ["O", "2b", 0.5, 0, 0.9735], ["O", "8f", 0.2476, 0.2423, 0.6437]], "relaxed_in": "r²SCAN+U (U = 1.7 eV on Mn and 1 eV on Cr)", "starting_structure": "a calculated one from the Materials Project"}, "ground_state": {"method": "r²SCAN+U", "program": "dft", "energy_above_hull_meV_per_atom": 0}, "notes_on_the_results": {"notes": ["By their coarse meshes of k-points, the list's energies can be several meV off.", "Spins are opposed in all of the Cr–Mn pairs at 3.83 Å and in none of the Cr–Cr pairs at 5.41 Å. The pairs that O bridges at over 140° are Cr–O–Mn at 3.83 Å (177°), all opposed.", "No state is clearly lower than this one, of those found from ten collinear starts. The list's distances and energies, per Mn or Cr atom, are from rougher runs with fewer k-points, on the structure relaxed from parallel spins. With the two compared states relaxed and with the full k-points, this state lies 89 meV per Mn or Cr atom below parallel spins. The list leaves out further states, from −46 up."]}}